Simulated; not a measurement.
{"what": "The least recoil energy that knocks Al(OH) off a surface, as in sputtering and in the ion step of plasma atomic layer etching", "surface": "hydroxylated α-Al₂O₃(1-102), with 4.1 terminal OH and 4.1 bridging OH per nm²", "kick": "It's given to the group Al(OH), led by its Al, along the outward normal. All its atoms get the same velocity, whereas a real collision usually hits one. Of a recoil of the Al alone, only 61% would be the motion of the group as a whole, so its threshold could be quite different.", "series": "Other records change the material, its ending, the modifier, its coverage, the kicked atoms or the angle.", "method": "Born–Oppenheimer molecular dynamics in plane-wave PAW DFT, with r²SCAN in VASP, a cutoff of 400 eV and no dipole correction. It has Γ alone, Gaussian smearing of 0.08 eV, whose free energy it follows, and the PAW files Al, H and O.", "search": "The kicked atoms are given one common velocity, and the rest start still, at 0 K. Velocity Verlet moves them on VASP's forces, with no thermostat and a time step that keeps each move under about 0.1 Å. As bonds stretch, the electrons are solved again from spin-polarised starts, and a lower state is taken. A trial near the threshold then goes back to about where that state became the lower. The energy that it still gains is added to the outward motion of the kicked atoms and their ligands. A trial ends once the leading atom has turned back, or has come clear, with whatever it carries, by 2.5 Å more than the covalent radii's sum and at least 4 Å, or by 0.8 Å less once it's over the whole slab and pulled by under 0.2 eV/Å. One that does neither in 1.6 ps or 700 steps, or that nears the slab's next image, counts as not leaving. One that is clear counts as leaving if it has energy to spare. That is its kinetic energy along the normal, less the binding that remains and the numerical drift of the total energy, of which a hot molecule, or one with atoms that weren't kicked, is charged only its rise's share. The binding comes from the slab and the fragment calculated apart, each neutral and as it stands. Kicks are tried until one that takes it off and one that doesn't lie within 6%. That assumes that a stronger kick never does less, which can fail where the atom runs into others or can take them with it. Where that seemed likely, a weaker kick was tried too.", "limits": "This is one site and one direction, and counts only the first flight. What leaves is taken to be neutral, and the electrons stay in their lowest state that was found. Their total spin is free to change, which a real flight may be too quick for, and would then cost more. There are no vibrations, which would spread the threshold, and no spin–orbit coupling, which would lower it for a heavy open-shell atom. It isn't the ion energy at which sputtering begins, since an ion passes on only part of its energy, and that has to be turned outwards.", "check_against_measurements": "Three thresholds in r²SCAN were checked against electron-beam damage. A threshold's largest part is the energy to free an atom, which was checked by 24 elements' cohesive energies, without zero-point or spin–orbit terms. In r²SCAN those are a mean of 0.36 eV (6%) off, and the differences between elements 0.51 eV (25%), of which 94% have the right sign. The three thresholds meet the marks that were set beforehand, and those differences miss theirs, of 20%. Neither check has a surface of this sort, so it's unchecked.", "slab": "Al₆₀H₂₀O₁₀₀, over 122 Å². The slab was cut from the bulk crystal, with 3 layers of five planes, of which the lowest is held. Water was split on it, at places that were sought with the learned potential PET-MAD and ranked in r²SCAN+rVV10. Its back has the same ending, which is held too. Its lattice is r²SCAN+rVV10's, from our DFT code. Its free atoms were relaxed in r²SCAN in VASP, to a largest force of 0.03 eV/Å.", "threshold_in_r²SCAN": {"eV": 20.7, "between_eV": [20.47, 20.88], "found": "as the middle of those two kicks, to within 1.0%", "the_Al_leaves_just_above_it_as": "Al(OH)", "ratio_to_the_frozen_removal_energy": 1.66}, "the_kicked_atoms": {"about": "In r²SCAN, before the kick. Bonds are judged by distance, up to 1.25 times the covalent radii's sum, but none is counted between a compound's cations, and only one for an H on a non-metal. Bader's charges scatter by about 0.1 e between like atoms.", "kicked_mass_Da": 44.0, "depth_of_the_Al_under_the_highest_atom_Å": 2.26, "bonds_to_the_rest_Å": {"Al–O": [1.86, 1.9, 1.96, 1.98, 2.13]}, "bonds_within_the_group_Å": {"Al–O": [1.79], "O–H": [0.96]}, "Bader_charges_e": {"the_kicked_Al": 2.52, "the_whole_group": 1.71, "mean_of_the_atoms_that_hold_it": {"O": -1.64}}, "the_slab's_gap_on_these_k_points_eV": 5.27}, "frozen_removal_energy": {"about": "The energy to take the kicked atoms far away with every atom frozen, theirs and the slab's, as single points on the r²SCAN structure. The slab and the free atoms are each neutral, and each the lowest that a few starting spins led to. The other methods start from r²SCAN's electronic states, and only rVV10 has long-range dispersion. Nothing relaxes, so it's more than a desorption energy.", "eV": {"r²SCAN": 12.46, "r²SCAN+rVV10": 12.73, "PBEsol": 12.0, "RPBE": 10.49, "HSE06": 12.54}, "the_methods": "agree that it costs energy", "spread_eV": 2.24, "spread_%_of_r²SCAN's": 18.0, "moments_in_r²SCAN_μB": {"free Al(OH)": 0, "the slab that is left": 2.0}}, "trials_in_r²SCAN": [{"kick_eV": 17.74, "outcome": "the Al turned back", "after_fs": 181, "steps_calculated": 164, "highest_rise_of_the_group's_centre_Å": 3.47, "drift_of_the_total_energy_%_of_the_kick": 3.8}, {"kick_eV": 19.67, "outcome": "the Al turned back", "after_fs": 190, "steps_calculated": 157, "highest_rise_of_the_group's_centre_Å": 3.54, "drift_of_the_total_energy_%_of_the_kick": 2.2}, {"kick_eV": 20.47, "outcome": "the Al turned back", "after_fs": 118, "steps_calculated": 104, "highest_rise_of_the_group's_centre_Å": 3.8, "gained_by_changes_of_spin_state_eV": 0.05, "drift_of_the_total_energy_%_of_the_kick": 1.3}, {"kick_eV": 20.88, "outcome": "Al(OH) leaves", "after_fs": 110, "steps_calculated": 106, "highest_rise_of_the_group's_centre_Å": 5.49, "kinetic_energy_along_the_normal_eV": 2.22, "binding_that_remains_eV": 0.25, "spare_eV": 1.87, "gained_by_changes_of_spin_state_eV": 0.13, "drift_of_the_total_energy_%_of_the_kick": 0.9}, {"kick_eV": 22.17, "outcome": "Al(OH) leaves", "after_fs": 83, "steps_calculated": 73, "highest_rise_of_the_group's_centre_Å": 5.14, "kinetic_energy_along_the_normal_eV": 4.83, "binding_that_remains_eV": 0.25, "spare_eV": 4.4, "gained_by_changes_of_spin_state_eV": 0.11, "drift_of_the_total_energy_%_of_the_kick": 1.0}], "the_slowest_flight_that_left": {"about": "In r²SCAN, after the kick of 20.88 eV. The rise, the kinetic energy and the pull are along the normal, for the centre of mass of the kicked atoms with any ligands that hung on them, less any that have broken away. Their moment is that within the PAW spheres, which hold only part of it.", "columns": ["fs", "rise_Å", "kinetic_energy_eV", "the_cell's_potential_energy_eV", "pull_back_eV_per_Å", "moment_μB"], "rows": [[5.63, 0.53, 19.52, 1.33, 4.47, 0.0], [11.48, 1.05, 16.55, 3.86, 6.59, 0.0], [17.89, 1.57, 12.97, 6.64, 7.08, 0.0], [25.24, 2.08, 9.42, 9.27, 6.59, 0.0], [32.32, 2.5, 6.79, 11.04, 5.93, 0.0], [42.82, 3.04, 5.3, 12.24, 2.28, 0.32], [53.32, 3.52, 4.25, 12.96, 2.04, 0.3], [65.32, 4.0, 3.34, 13.36, 1.65, 0.28], [80.32, 4.54, 2.63, 14.05, 0.81, 0.22], [95.32, 5.04, 2.35, 13.85, 0.4, 0.16]], "hardest_pull_eV_per_Å": 7.12, "at_a_rise_of_Å": 1.66, "as_Al(OH)_comes_clear": {"angle_from_the_normal_deg": 39, "kinetic_energy_of_its_sideways_motion_eV": 1.5, "kinetic_energy_of_its_rotation_and_vibration_eV": 0.07, "kinetic_energy_of_the_slab_eV": 3.16, "largest_move_of_an_atom_of_the_slab_Å": 2.2}}, "tests_of_the_method": {"The frozen removal energy in r²SCAN on a shifted 2×2 mesh": {"eV": 12.45, "difference_eV": -0.01, "difference_%": 0.0}}, "structure": {"about": "In Å, with atoms counted from 0.", "cell": [[10.798, 0.0, 0.0], [0.674, 11.272, 0.0], [0.0, 0.0, 27.2]], "symbols": ["H", "H", "H", "H", "H", "O", "O", "O", "O", "O", "H", "H", "H", "H", "H", "O", "O", "O", "O", "O", "O", "O", "O", "O", "O", "Al", "Al", "Al", "Al", "Al", "Al", "Al", "Al", "Al", "Al", "O", "O", "O", "O", "O", "O", "O", "O", "O", "O", "Al", "Al", "Al", "Al", "Al", "Al", "Al", "Al", "Al", "Al", "O", "O", "O", "O", "O", "O", "O", "O", "O", "O", "O", "O", "O", "O", "O", "O", "O", "O", "O", "O", "Al", "Al", "Al", "Al", "Al", "Al", "Al", "Al", "Al", "Al", "O", "O", "O", "O", "O", "O", "O", "O", "O", "O", "Al", "Al", "Al", "Al", "Al", "Al", "Al", "Al", "Al", "Al", "O", "O", "O", "O", "O", "O", "O", "O", "O", "O", "O", "O", "O", "O", "O", "O", "O", "O", "O", "O", "Al", "Al", "Al", "Al", "Al", "Al", "Al", "Al", "Al", "Al", "O", "O", "O", "O", "O", "O", "O", "O", "O", "O", "Al", "Al", "Al", "Al", "Al", "Al", "Al", "Al", "Al", "Al", "O", "O", "O", "O", "O", "O", "O", "O", "O", "O", "H", "H", "H", "H", "H", "O", "O", "O", "O", "O", "H", "H", "H", "H", "H"], "positions": [[9.309, 0.597, 2.0], [0.938, 5.106, 2.0], [7.551, 7.364, 2.001], [3.372, 9.616, 2.002], [5.128, 2.852, 2.002], [9.184, 0.006, 2.743], [0.815, 4.515, 2.743], [7.428, 6.771, 2.744], [3.245, 9.024, 2.744], [5.0, 2.26, 2.744], [4.444, 8.073, 3.362], [2.016, 3.564, 3.362], [11.059, 10.328, 3.363], [8.631, 5.818, 3.363], [6.199, 1.309, 3.363], [0.65, 9.673, 4.026], [2.406, 2.909, 4.026], [9.019, 5.164, 4.027], [4.834, 7.418, 4.027], [6.59, 0.655, 4.027], [1.938, 0.255, 4.116], [4.368, 4.764, 4.116], [8.552, 2.51, 4.116], [10.981, 7.018, 4.116], [6.796, 9.273, 4.116], [8.48, 0.653, 4.254], [2.541, 9.671, 4.254], [10.91, 5.162, 4.255], [4.296, 2.907, 4.255], [6.725, 7.416, 4.255], [10.056, 8.452, 4.575], [7.627, 3.944, 4.575], [1.013, 1.689, 4.575], [3.443, 6.198, 4.575], [5.872, 10.707, 4.576], [9.245, 10.141, 5.067], [6.816, 5.632, 5.067], [4.387, 1.123, 5.067], [2.631, 7.887, 5.067], [0.202, 3.378, 5.067], [10.252, 0.896, 5.113], [1.883, 5.405, 5.114], [4.312, 9.914, 5.114], [6.068, 3.15, 5.114], [8.497, 7.659, 5.114], [7.726, 9.306, 5.807], [9.481, 2.543, 5.807], [2.867, 0.288, 5.807], [5.297, 4.797, 5.807], [1.112, 7.052, 5.807], [4.439, 8.23, 5.877], [6.195, 1.466, 5.877], [11.053, 10.484, 5.877], [2.01, 3.721, 5.877], [8.624, 5.976, 5.878], [6.236, 8.085, 6.22], [3.807, 3.576, 6.22], [2.051, 10.34, 6.22], [7.992, 1.322, 6.22], [10.421, 5.831, 6.22], [10.862, 8.556, 6.235], [8.433, 4.047, 6.235], [1.82, 1.793, 6.235], [4.249, 6.301, 6.235], [6.678, 10.811, 6.236], [5.912, 4.408, 7.537], [1.727, 6.663, 7.537], [4.156, 11.172, 7.538], [10.096, 2.154, 7.538], [8.341, 8.918, 7.537], [1.307, 3.975, 7.558], [10.35, 10.74, 7.558], [7.921, 6.231, 7.558], [5.492, 1.722, 7.558], [3.737, 8.485, 7.558], [4.404, 3.18, 7.902], [8.588, 0.926, 7.902], [11.018, 5.434, 7.902], [2.648, 9.943, 7.902], [6.833, 7.69, 7.902], [10.15, 8.825, 7.931], [7.721, 4.315, 7.93], [3.536, 6.57, 7.93], [1.107, 2.061, 7.931], [5.965, 11.079, 7.931], [6.09, 9.366, 8.611], [3.661, 4.857, 8.611], [1.231, 0.348, 8.611], [10.275, 7.112, 8.611], [7.845, 2.602, 8.611], [7.098, 0.094, 8.631], [2.913, 2.348, 8.631], [9.527, 4.603, 8.631], [1.157, 9.112, 8.631], [5.342, 6.857, 8.63], [5.467, 5.144, 9.31], [7.897, 9.653, 9.31], [1.283, 7.399, 9.31], [3.038, 0.635, 9.31], [9.652, 2.889, 9.31], [4.599, 8.534, 9.341], [2.17, 4.025, 9.34], [11.213, 10.789, 9.341], [8.784, 6.279, 9.34], [6.354, 1.771, 9.341], [5.266, 3.229, 9.685], [7.695, 7.738, 9.685], [3.51, 9.992, 9.685], [1.082, 5.484, 9.684], [9.45, 0.975, 9.685], [9.706, 9.56, 9.706], [7.276, 5.051, 9.706], [0.663, 2.797, 9.706], [4.847, 0.542, 9.705], [3.092, 7.306, 9.705], [7.183, 9.923, 11.004], [8.939, 3.158, 11.004], [0.569, 7.668, 11.004], [4.754, 5.413, 11.004], [2.325, 0.905, 11.004], [2.766, 3.631, 11.023], [1.011, 10.395, 11.024], [9.381, 5.885, 11.024], [5.196, 8.14, 11.024], [6.951, 1.377, 11.024], [4.563, 3.486, 11.366], [6.992, 7.995, 11.367], [2.808, 10.249, 11.367], [0.38, 5.741, 11.366], [8.748, 1.231, 11.366], [7.892, 4.663, 11.437], [1.278, 2.408, 11.438], [10.32, 9.172, 11.438], [3.707, 6.917, 11.437], [5.462, 0.154, 11.437], [4.691, 1.801, 12.131], [7.12, 6.31, 12.131], [9.549, 10.819, 12.131], [0.506, 4.055, 12.131], [2.935, 8.564, 12.131], [2.187, 6.083, 12.177], [10.556, 1.574, 12.178], [8.801, 8.337, 12.178], [6.371, 3.828, 12.177], [4.616, 10.592, 12.177], [7.988, 10.024, 12.665], [5.559, 5.516, 12.664], [9.744, 3.261, 12.665], [1.375, 7.77, 12.665], [3.13, 1.007, 12.665], [6.462, 2.044, 12.985], [8.892, 6.553, 12.986], [2.278, 4.3, 12.986], [11.321, 11.062, 12.986], [4.707, 8.809, 12.986], [6.393, 0.188, 13.126], [4.637, 6.952, 13.126], [2.209, 2.443, 13.127], [8.822, 4.697, 13.127], [11.251, 9.205, 13.126], [6.598, 8.804, 13.213], [8.352, 2.041, 13.214], [4.168, 4.296, 13.213], [10.782, 6.549, 13.213], [2.413, 11.06, 13.213], [6.99, 8.149, 13.881], [4.559, 3.641, 13.881], [2.804, 10.405, 13.881], [0.376, 5.895, 13.881], [8.742, 1.387, 13.881], [8.19, 7.199, 14.499], [9.947, 0.432, 14.5], [5.758, 2.688, 14.498], [1.573, 4.946, 14.499], [4.001, 9.454, 14.499], [8.061, 6.603, 15.242], [10.498, 11.11, 15.245], [5.634, 2.096, 15.245], [1.448, 4.353, 15.245], [3.878, 8.862, 15.246]], "held_atoms": [0, 1, 2, 3, 4, 5, 6, 7, 8, 9, 10, 11, 12, 13, 14, 15, 16, 17, 18, 19, 20, 21, 22, 23, 24, 25, 26, 27, 28, 29, 30, 31, 32, 33, 34, 35, 36, 37, 38, 39, 40, 41, 42, 43, 44, 45, 46, 47, 48, 49, 50, 51, 52, 53, 54, 55, 56, 57, 58, 59, 60, 61, 62, 63, 64], "kicked_atoms": [150, 172, 177], "direction_of_the_kick": [0, 0, 1], "moves_of_over_0.2_Å_by_the_end_of_the_trial_at_20.88_eV": {"O 115": [0.01, 0.08, 0.25], "O 116": [-0.1, -0.02, 0.19], "O 124": [-0.05, -0.17, 0.11], "Al 131": [-0.28, -0.01, 0.19], "O 136": [-0.02, 0.18, 0.13], "O 141": [-0.22, -0.01, 0.33], "O 143": [-0.1, 0.26, 0.01], "Al 145": [0.18, -0.15, 0.32], "Al 147": [-0.1, 0.0, 0.58], "Al 150": [1.32, -1.41, 5.44], "Al 153": [-0.08, 0.0, 0.3], "O 155": [1.08, -1.04, 1.62], "O 158": [-0.16, 0.1, 0.12], "O 161": [1.2, 0.7, 1.55], "H 165": [-0.1, 0.09, 0.15], "H 166": [-0.2, 0.13, 0.15], "H 169": [1.12, 0.46, 1.08], "O 171": [0.43, -0.44, 0.51], "O 172": [1.66, -1.67, 5.6], "H 175": [0.17, 0.18, 0.18], "H 176": [-0.02, -0.49, 0.18], "H 177": [1.99, -0.25, 5.31], "H 178": [-0.4, -0.03, -0.11], "H 179": [-0.26, 0.11, 0.05]}}, "run_times": ["r²SCAN relaxation in VASP (180 atoms): 455 s on 32 vCPUs (Intel Xeon).", "single point in VASP (r²SCAN), 6 runs (177 to 180 atoms): 217 to 2,034 s each on 32 vCPUs (AMD EPYC, Intel Xeon).", "single points of a free atom or molecule in VASP, in several spin states (r²SCAN), 3 runs (3 atoms): 34 to 47 s each on 16 vCPUs (AMD EPYC, Intel Xeon).", "a leg of a r²SCAN trajectory in VASP, 16 runs (180 atoms): 844 to 6,645 s each on 32 vCPUs (AMD EPYC, Intel Xeon).", "single points in VASP (r²SCAN, r²SCAN+rVV10, PBEsol, RPBE), 2 runs (177 to 180 atoms): 234 to 908 s each on 32 vCPUs (AMD EPYC, Intel Xeon).", "single points of a free atom or molecule in VASP, in several spin states (r²SCAN, r²SCAN+rVV10, PBEsol, RPBE) (3 atoms): 74 s on 16 vCPUs (Intel Xeon).", "r²SCAN single point in VASP, with Bader's charges by critic2 (180 atoms): 305 s on 32 vCPUs (Intel Xeon).", "single points in VASP (r²SCAN, HSE06), 2 runs (177 to 180 atoms): 1,006 to 1,967 s each on 32 vCPUs (AMD EPYC, Intel Xeon).", "single points of a free atom or molecule in VASP, in several spin states (r²SCAN, HSE06) (3 atoms): 68 s on 16 vCPUs (AMD EPYC)."]}